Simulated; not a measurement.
{"formula": "Ti4CO5", "space_group": "C2/m", "property": "band gap", "method": {"name": "HSE06, without phonons or spin–orbit coupling", "program": "dft", "known_error": "In our tests HSE06 closed several narrow gaps, of up to 0.3 eV, and an optical one of 0.75 eV. A zero can also be false where the real crystal has a lower symmetry."}, "notes": ["No moments were allowed, so a gap that needs them would be missed.", "The calculation keeps the crystal's symmetry, so it could miss a gap that needs orbitals or charges to order, or atoms to pair."], "caution": "The crystal's structure or ground state is in some doubt; see the notes after the results.", "structure": {"cell": {"a": 12.669, "b": 2.996, "c": 5.975, "beta": 105.33}, "sites": [["Ti", "4i", 0.17, 0, 0.119], ["Ti", "4i", 0.4956, 0, 0.2541], ["C", "2a", 0, 0, 0], ["O", "2c", 0, 0, 0.5], ["O", "4i", 0.3327, 0, 0.1271], ["O", "4i", 0.3377, 0, 0.6876]], "relaxed_in": "r²SCAN+U (U = 1.4 eV on Ti)", "starting_structure": "a calculated one from the Alexandria database"}, "values": {"band_gap_eV": 0.0}, "ground_state": {"method": "r²SCAN+U", "program": "dft", "energy_above_hull_meV_per_atom": 53, "band_gap_eV": 0.0, "magnetic_order": "none"}, "notes_on_the_results": {"notes": ["The remaining notes are on the crystal's structure and ground state.", "The crystal comes out as a metal with its U, which suits insulators: a U favours moments, and an order of charges or orbitals that would open a gap can be missed."]}, "run_times": {"this_property": ["HSE06 single point with band energies (10 atoms, 135 k-points, bands at 10 k-points): 2.4 min on 16 vCPUs (AMD EPYC).", "HSE06 single point (10 atoms, 135 k-points): 35 s on 16 vCPUs (AMD EPYC).", "Together these used 48 vCPU-minutes."]}}